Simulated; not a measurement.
{"formula": "ZnSeO3", "space_group": "Pbca", "property": "surface energy and band edges", "of": {"face": "(0 1 0)", "termination": "O, with Se at 1.09 Å beneath it as cut"}, "method": {"name": "r²SCAN on a slab, with HSE06 for the band edges that are marked so", "program": "dft", "known_error": "In our tests on ten faces, ionisation energies were on average 0.4 eV off in HSE06 and 0.8 in r²SCAN, and up to 1.1 and 1.7 too low (MgO), and seven faces' affinities 0.3 and 0.4 eV off on average, and up to 0.9 and 1.2; the surface energy is untested."}, "notes": ["The band edges are the crystal's own, and leave out the face's states in the gap.", "The cut breaks 8.9 Se–O (1.69 Å) bonds per nm², for the two new faces together.", "The slab is bare and stoichiometric. A learned potential (PET-OMat) chose its cut and starting positions, from which r²SCAN relaxed it, with its middle held. A reconstruction may have been missed.", "The remaining notes are on the crystal's structure and ground state.", "The gap in r²SCAN is typically 20 to 30% too narrow, by our tests."], "caution": "Some of these results are doubtful; see the notes after them.", "structure": {"cell": {"a": 6.222, "b": 11.983, "c": 7.246}, "sites": [["Zn", "8c", 0.1344, 0.0953, 0.1083], ["Se", "8c", 0.1098, 0.1425, 0.5439], ["O", "8c", 0.0185, 0.5933, 0.153], ["O", "8c", 0.1585, 0.5654, 0.5292], ["O", "8c", 0.1996, 0.233, 0.9666]], "relaxed_in": "r²SCAN", "starting_structure": "a measured one from the Crystallography Open Database", "slab": {"atoms": 80, "thickness_A": 24.0, "surface_cell": {"a": 6.22, "b": 7.25, "gamma": 90.0}}}, "values": {"surface_energy_J_per_m2": 0.52, "ionisation_energy_eV": 6.7, "electron_affinity_eV": 2.02, "ionisation_energy_hse06_eV": 7.34, "electron_affinity_hse06_eV": 1.55, "gap_at_face_eV": 4.39, "empty_surface_states_below_conduction_bottom_eV": 0.29, "tensile_surface_stress_averaged_over_directions_N_per_m": 1.4, "outer_atoms_move_out_from_slab_middle_A": {"O": -1.19}}, "ground_state": {"method": "r²SCAN", "program": "dft", "energy_above_hull_meV_per_atom": 0, "magnetic_order": "none"}, "notes_on_the_results": {"notes": ["Relaxing forms new Se–O bonds of 1.69 Å in place of severed ones.", "It moves O atoms by up to 1.8 Å, so the values are of a face that has rearranged, and may no longer end as it was cut.", "Another cut of this face gives 0.53 J/m².", "The remaining notes are on the crystal's structure and ground state.", "Only estimates put some other structures of this formula higher, so one may still be lower. They rest partly on a stored DFT result in the DFT code's r²SCAN+rVV10, shifted by a fit to the scale of the DFT code's r²SCAN, and partly on a structure that a learned potential relaxed, and DFT didn't."]}, "run_times": {"this_property": ["The learned potential PET-OMat, first guess at the structure, which DFT may not use (40 atoms): 13 s on 4 vCPUs (Intel Xeon).", "The learned potential PET-OMat, screening and relaxations of candidate slabs, 4 runs: from 71 s (at most 128 atoms, 1 face) to 17 min (at most 128 atoms, 12 faces) on 16 vCPUs, summing to 28 min.", "r²SCAN relaxation in a fixed cell (80 atoms, 6 k-points, cell with vacuum, 6 steps): 80 s on 16 vCPUs (AMD EPYC).", "r²SCAN single point, 2 runs: 63 s (40 atoms, 24 k-points) and 96 s (80 atoms, 6 k-points, cell with vacuum) on 4 vCPUs.", "r²SCAN relaxation in a fixed cell, 7 runs (cell with vacuum): from 11 s (40 atoms, 9 k-points, 5 steps) to 79 s (120 atoms, 6 k-points, 5 steps) on 16 vCPUs (AMD EPYC), summing to 5.2 min.", "r²SCAN single point, 8 runs (cell with vacuum): from 13 s (40 atoms, 12 k-points) to 60 s (120 atoms, 8 k-points) on 16 vCPUs (AMD EPYC), summing to 4.0 min.", "r²SCAN single point, 5 runs (40 atoms): from 30 s (4 k-points, cell with vacuum) to 47 s (12 k-points, cell with vacuum) on 4 vCPUs (AMD EPYC), summing to 3.0 min.", "r²SCAN single point with band energies, 4 runs (cell with vacuum): from 47 s (80 atoms, 12 k-points, bands at 16 k-points) to 4.0 min (120 atoms, 8 k-points, bands at 14 k-points) on 16 vCPUs, summing to 7.8 min.", "r²SCAN single point with band energies, 2 runs (40 atoms, bands at 1 k-point): 19 s (12 k-points) and 21 s (18 k-points) on 4 vCPUs (AMD EPYC).", "HSE06 single point with band energies (40 atoms, 12 k-points, bands at 4 k-points): 55 s on 16 vCPUs (AMD EPYC).", "HSE06 single point, 4 runs (4 k-points, cell with vacuum): from 25 s (40 atoms) to 2.6 min (80 atoms) on 16 vCPUs (AMD EPYC), summing to 5.8 min.", "Together these used 15 vCPU-hours.", "These runs were for 4 cuts of its faces together."]}}